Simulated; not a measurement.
{"subject": "Diffusion of one Zn adatom on bare tetragonal W₂N(001), of the β-Mo₂N type", "series": ["Adatoms on bare tetragonal W₂N(001), of the β-Mo₂N type, in which the adatom changes", "Zn adatoms on bare faces of compounds and semiconductors, in which the substrate changes"], "substrate": "The cell has W₆₄N₃₂ and one adatom, in 12.10 × 12.10 Å at 90°, and is 21.8 Å high. The slab was cut from the bulk crystal, with 4 atomic layers. The lowest 2 are held at the bulk's places. The best arrangements from annealing with the learned potential PET-MAD-S were at most 0.01 eV lower in DFT. Its lattice constants are r²SCAN+rVV10's. This ordered crystal is a model of the cubic phase, whose N atoms are disordered. So a structure in which the slab's atoms have moved far can count some of that gain as binding. The clean slab was relaxed in each semilocal method, also from one random shake, which found nothing lower by over 0.02 eV.", "method": {"rev-vdW-DF2": "Plane-wave PAW in the DFT code, with a cutoff of 510 eV (the middle of a smooth one), 3 × 3 k-points centred on Γ, Gaussian smearing of 0.15 eV extrapolated to zero, and a dipole correction. Sites and saddles were run without spin, unless a test of each found a lower magnetic state. Each site and saddle is converged to 0.03 eV/Å on DFT's own forces, and each saddle's DFT curvature along its path is negative or nearly zero, unless a doubt says otherwise. Forces had an SCF tolerance of 1e-6 eV an atom, which is looser than the default. Each energy had the default, and the program's search for lower electronic states. In a magnetic slab that search keeps the order of the slab's moments.", "r²SCAN+rVV10": "Converged in the same way in the same cell, with a cutoff of 510 eV. rev-vdW-DF2's points didn't give its barriers, so it had a search of its own, from those paths.", "RPBE": "Converged in the same way in the same cell, with a cutoff of 510 eV. rev-vdW-DF2's points didn't give its barriers, so it had a search of its own, from those paths.", "search": "The learned potential PET-MAD-S v1.6.0 and then PET-OMat-S v1.0.0, corrected to this case's 84 rev-vdW-DF2 points, proposed the structures. From 9 unlike places it found 2 sites and traced 4 paths between sites. Exchange with the surface's atoms isn't covered. Every energy here is DFT's, but which sites a saddle joins, and the stability of each point in other directions, rest on that corrected potential.", "left_out": "The energies have no zero-point or thermal part, and no spin–orbit coupling. The cell is neutral, and the surface has no defects but those named."}, "known_errors": ["Against 87 measured barriers on flat faces, mostly of metals, r²SCAN+rVV10's median error is 26% (0.08 eV), more often too high than too low, which misses our mark of 20%. Between cases that share an adatom or a substrate and differ by over 0.1 eV, it has the right order in 169 of 186 pairs, with a mean error of 47% of the mean difference. The measurements have errors too, and those of different laboratories sometimes differ severalfold. Only 9 of them aren't on metals (Ge(001), Si(001), TiO2(110), graphene), and there the median error is 31% (0.09 eV), or 26% in PBEsol.", "Against 26 measured adsorption energies of metal atoms, nearly all on metals, r²SCAN+rVV10's median error is 26% (0.53 eV; always guessing the measured median gives 15%), and it binds too strongly in 21. That misses our mark of 10%.", "A harder search from other starts, begun on another potential, was made for 19 random cases of this sort (4 slower ones, on the less symmetric faces above all, had not ended, and may do worse). It changed 1 of 18 barriers by over 0.03 eV (+0.12 eV), and 3 more had a value in only one of the searches. Rearranged structures are only met by chance, and it met one over 0.1 eV below the usual search's lowest in 4 of those cases. In one its lowest site was 0.1 eV (3%) lower.", "Thicker or wider slabs of this sort weren't tried with an adatom."], "meanings": "An adsorption energy is from the clean slab and the free atom, and is negative where the atom binds. A barrier for hopping is the highest saddle on the lowest route that was found from the adatom's lowest site to a copy of it, less that site's energy. A structure counts as rearranged, and not as a site, if an atom of the slab has left its place, or if the adatom lies over 2 Å below where it would touch the slab from above (by covalent radii).", "doubts": ["Some of these results are doubtful; see the notes after them."], "energies_eV": {"barrier for hopping, in the easiest direction": {"rev-vdW-DF2": 0.763, "r²SCAN+rVV10": 0.828, "RPBE": 0.602}, "barrier for hopping, in any other direction": {"rev-vdW-DF2": 0.791, "r²SCAN+rVV10": 0.828, "RPBE": 0.642}, "adsorption energy": {"rev-vdW-DF2": -1.589, "r²SCAN+rVV10": -2.108, "RPBE": -1.073}}, "agreement_between_methods": ["The barrier for hopping spans 0.226 eV among these 3 methods, or 31% of their mean size.", "The adsorption energy spans 1.035 eV among these 3 methods, or 65% of their mean size.", "They agree on the sign of each energy that more than one of them gives."], "rates_per_second": {"about": "At 25, 100, 250 and 400 °C, for crossing one copy of that saddle from the site that its barrier counts from, by transition-state theory with no tunnelling or recrossing. Every method takes rev-vdW-DF2's prefactors, which treat the adatom alone, on a held slab, as a quantum harmonic oscillator. The prefactors haven't been checked against measurements, and an error of 0.1 eV in a barrier changes a rate 49-fold at 25 °C and 5.6-fold at 400 °C.", "hopping, in the easiest direction": {"prefactor": "2.2e13, 2.2e13, 2.2e13, 2.2e13 (from vibrations of 3.5, 4.1 and 4.1 THz at the site, and 0.7 and 3.9 THz across the saddle)", "rev-vdW-DF2": "2.8e0, 1.1e3, 9.7e5, 4.2e7", "r²SCAN+rVV10": "2.2e-1, 1.4e2, 2.3e5, 1.4e7", "RPBE": "1.5e3, 1.6e5, 3.5e7, 6.8e8", "fastest_over_slowest": "6.6e3, 1.1e3, 1.5e2, 49"}, "hopping, in any other direction": {"prefactor": "2.6e13, 2.6e13, 2.5e13, 2.5e13 (from vibrations of 3.5, 4.1 and 4.1 THz at the site, and 0.6 and 3.9 THz across the saddle)", "rev-vdW-DF2": "1.1e0, 5.3e2, 6.1e5, 3.0e7", "r²SCAN+rVV10": "2.6e-1, 1.7e2, 2.7e5, 1.6e7", "RPBE": "3.6e2, 5.5e4, 1.7e7, 3.9e8", "fastest_over_slowest": "1.4e3, 3.3e2, 62, 25"}}, "routes_in_rev-vdW-DF2": {"barrier for hopping, in the easiest direction": "On the corrected potential the route has 3 moves, of 2.2, 0.4 and 2.2 Å, and advances by (3.0, -3.0) Å.", "barrier for hopping, in any other direction": "On the corrected potential the route has 3 moves, of 2.2, 3.8 and 2.2 Å, and advances by (3.0, 3.0) Å."}, "sites_and_saddles_in_rev-vdW-DF2": {"lowest site": {"nearest_neighbours_A": "2 W at 2.70, 2 W at 2.74", "height_over_the_clean_slab's_outermost_atom_A": 1.42, "most_displaced_atom_of_the_slab": "N, by 0.07 Å", "adatom's_Bader_charge_e": -0.12, "adatom's_Hirshfeld_moment_muB": 0.0, "change_in_the_work_function_eV": 0.1, "atoms_around_the_adatom_A": "Zn 0.00 0.00 0.00; W -1.51 1.51 -1.65; W 1.51 -1.51 -1.65; W -1.50 -1.50 -1.73; W 1.50 1.50 -1.73; N 3.07 -0.01 -1.48; N -0.01 3.07 -1.48; N -3.07 0.01 -1.48; N 0.01 -3.07 -1.48; W 0.00 0.00 -3.43"}, "saddle of the hop in the easiest direction": {"energy_over_the_lowest_site_eV": 0.763, "nearest_neighbours_A": "1 W at 2.63", "height_over_the_clean_slab's_outermost_atom_A": 2.36, "most_displaced_atom_of_the_slab": "N, by 0.08 Å", "adatom's_Bader_charge_e": 0.04, "adatom's_Hirshfeld_moment_muB": 0.0, "change_in_the_work_function_eV": -0.23, "adatom's_rough_share_of_the_motion_along_the_path": 0.99, "atoms_around_the_adatom_A": "Zn 0.00 0.00 0.00; W 0.04 -0.44 -2.59; N 1.59 1.10 -2.43; N -1.48 -1.96 -2.39; W 0.06 2.59 -2.70; W -2.98 -0.44 -2.71; W 3.07 -0.42 -2.71"}, "saddle of the hop in another direction": {"energy_over_the_lowest_site_eV": 0.791, "nearest_neighbours_A": "1 W at 2.63", "height_over_the_clean_slab's_outermost_atom_A": 2.26, "most_displaced_atom_of_the_slab": "N, by 0.09 Å", "adatom's_Bader_charge_e": 0.07, "adatom's_Hirshfeld_moment_muB": 0.0, "change_in_the_work_function_eV": -0.21, "adatom's_rough_share_of_the_motion_along_the_path": 1.0, "atoms_around_the_adatom_A": "Zn 0.00 0.00 0.00; W -0.33 0.33 -2.59; N 1.21 -1.21 -2.33; N -1.87 1.87 -2.27; W 2.71 0.36 -2.51; W -0.36 -2.71 -2.51"}}, "in_the_other_searches": {"r²SCAN+rVV10": {"lowest site": {"nearest_neighbours_A": "2 W at 2.65, 2 W at 2.69", "size_of_the_adatom's_moment_muB": 0.05}, "saddle of the easiest hop": {"nearest_neighbours_A": "1 N at 2.23, 1 W at 2.73, 1 W at 2.75", "size_of_the_adatom's_moment_muB": 0.0}}, "RPBE": {"lowest site": {"nearest_neighbours_A": "2 W at 2.74, 2 W at 2.78", "size_of_the_adatom's_moment_muB": 0.0}, "saddle of the easiest hop": {"nearest_neighbours_A": "1 W at 2.70", "size_of_the_adatom's_moment_muB": 0.0}}}, "clean_surface": {"work_function_eV": {"rev-vdW-DF2": 4.22, "r²SCAN+rVV10": 3.87, "RPBE": 3.7}, "top_layer's_d_band_centre_from_the_Fermi_level_eV": {"rev-vdW-DF2": {"W": -0.22}}, "largest_Hirshfeld_moment_of_an_atom_muB": {"rev-vdW-DF2": 0.0, "r²SCAN+rVV10": 0.42, "RPBE": 0.0}}, "free_atom": {"moment_muB": {"rev-vdW-DF2": 0.0, "r²SCAN+rVV10": 0.0, "RPBE": 0.0}}, "notes_on_the_results": {"doubts": ["The separate search in RPBE gave a lower barrier for hopping in the easiest direction. Its saddle isn't quite rev-vdW-DF2's, so the difference may be a missed path's, and not the functional's.", "The separate search in RPBE gave a lower barrier for hopping in any other direction. Its saddle isn't quite rev-vdW-DF2's, so the difference may be a missed path's, and not the functional's.", "The clean slab is magnetic in r²SCAN+rVV10 (up to 0.42 μB on an atom), but not in rev-vdW-DF2 and RPBE. That magnetism may be an error of the functional, which its values then carry."]}, "run_times": ["r²SCAN+rVV10 relaxation of a clean slab (96 atoms): 4,241 s on 16 vCPUs (AMD EPYC).", "rev-vdW-DF2 relaxation of a clean slab, 2 runs (96 atoms): 83 to 609 s each on 16 vCPUs (AMD EPYC).", "search for sites and paths on the learned potential PET-MAD-S v1.6.0 (97 atoms): 212 s on 8 vCPUs (AMD EPYC).", "rev-vdW-DF2 single points that steer the search in the DFT code, 5 runs (97 atoms): 197 to 321 s each on 16 vCPUs (AMD EPYC, AMD EPYC 9755, Intel Xeon).", "search for sites and paths on the learned potential PET-OMat-S v1.0.0, corrected to the DFT points so far, 26 runs (97 atoms): 101 to 1,567 s each on 8 vCPUs (AMD EPYC, Intel Xeon).", "rev-vdW-DF2 points that settle a minimum, and its search for lower states, in the DFT code, 2 runs (97 atoms): 591 to 650 s each on 16 vCPUs (AMD EPYC, Intel Xeon).", "rev-vdW-DF2 points that settle a saddle, and its search for lower states, in the DFT code, 11 runs (97 atoms): 569 to 9,386 s each on 16 vCPUs (AMD EPYC, Intel Xeon).", "rev-vdW-DF2 single point of a clean slab, with the search for lower states, in the DFT code (96 atoms): 494 s on 16 vCPUs (AMD EPYC).", "rev-vdW-DF2 states of a free atom in the DFT code (1 atoms): 20 s on 8 vCPUs (AMD EPYC).", "rev-vdW-DF2 single points for the adatom's vibrations in the DFT code, 3 runs (97 atoms): 229 to 528 s each on 16 vCPUs (AMD EPYC, Intel Xeon).", "r²SCAN+rVV10 single point of a clean slab, with the search for lower states, in the DFT code (96 atoms): 2,862 s on 16 vCPUs (AMD EPYC).", "r²SCAN+rVV10 states of a free atom in the DFT code (1 atoms): 29 s on 8 vCPUs (AMD EPYC).", "r²SCAN+rVV10 points that settle a minimum, and its search for lower states, in the DFT code (97 atoms): 2,197 s on 32 vCPUs (AMD EPYC).", "r²SCAN+rVV10 points that settle a saddle, and its search for lower states, in the DFT code, 3 runs (97 atoms): 773 to 1,532 s each on 32 vCPUs (AMD EPYC, Intel Xeon).", "r²SCAN+rVV10 single points that steer the search in the DFT code, 4 runs (97 atoms): 765 to 2,124 s each on 16 vCPUs (Intel Xeon).", "r²SCAN+rVV10 points that settle a saddle, and its search for lower states, in the DFT code, 2 runs (97 atoms): 5,118 to 5,190 s each on 16 vCPUs (Intel Xeon).", "r²SCAN+rVV10 points that settle a minimum, and its search for lower states, in the DFT code (97 atoms): 8,318 s on 16 vCPUs (Intel Xeon Platinum 8259CL).", "RPBE relaxation of a clean slab, 2 runs (96 atoms): 103 to 472 s each on 16 vCPUs (AMD EPYC).", "RPBE single point of a clean slab, with the search for lower states, in the DFT code (96 atoms): 574 s on 16 vCPUs (AMD EPYC).", "RPBE states of a free atom in the DFT code (1 atoms): 15 s on 8 vCPUs (AMD EPYC).", "RPBE points that settle a minimum, and its search for lower states, in the DFT code, 2 runs (97 atoms): 669 to 2,057 s each on 16 vCPUs (AMD EPYC, Intel Xeon).", "RPBE points that settle a saddle, and its search for lower states, in the DFT code, 13 runs (97 atoms): 243 to 2,030 s each on 16 vCPUs (AMD EPYC, Intel Xeon, Intel Xeon 6975P-C, Intel Xeon Platinum 8488C).", "RPBE single points that steer the search in the DFT code, 8 runs (97 atoms): 85 to 230 s each on 16 vCPUs (AMD EPYC, AMD EPYC 9755, Intel Xeon)."]}